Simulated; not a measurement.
{"formula": "LiBi2RuO6", "space_group": "P2_1/c", "property": "band gap", "method": {"name": "HSE06, without phonons or spin–orbit coupling", "program": "dft", "known_error": "In our one test on a magnet of a 4d or 5d metal HSE06's gap was about 2 eV wider than the measured one, and in 44 magnetic insulators of 3d metals it missed by 0.7 eV on average."}, "notes": ["HSE06's band edges were sought on its k-mesh, at points where the ground state's bands lie at or near their edges, and where its own levels pointed to a narrower gap. So a place that symmetry doesn't fix is usually taken from those bands, and is only rough.", "Spin–orbit coupling, which is left out, may change this gap.", "Coordinates of k are in the reciprocal axes of the conventional cell.", "The remaining notes are on the crystal's structure and ground state.", "The magnetic orders were compared without spin–orbit coupling, which is strong on Ru, and can change which is lowest.", "r²SCAN can choose the wrong magnetic order, or give one to a crystal that really has none."], "values": {"band_gap_eV": 1.5, "gap_type": "indirect", "valence_top_at": "zone-boundary point k = (0, 0.5, 0)", "conduction_bottom_at": "near k = (0.1, 0.02, 0.15)", "least_direct_gap_eV": 1.57, "least_direct_gap_at": "zone-boundary point k = (0, 0.5, 0)", "band_gap_with_spin_orbit_eV": null}, "structure": {"cell": {"a": 5.414, "b": 5.851, "c": 9.384, "beta": 124.8}, "sites": [["Li", "2a", 0, 0, 0], ["Bi", "4e", 0.2338, 0.0633, 0.7413], ["Ru", "2d", 0.5, 0, 0.5], ["O", "4e", 0.154, 0.1714, 0.4613], ["O", "4e", 0.2666, 0.7192, 0.4404], ["O", "4e", 0.3648, 0.0423, 0.258]], "relaxed_in": "r²SCAN", "starting_structure": "a guess, made by putting other elements into another crystal's structure, and relaxing or resizing it with learned potentials"}, "ground_state": {"method": "r²SCAN", "program": "dft", "energy_above_hull_meV_per_atom": 9, "band_gap_eV": 0.68, "band_gap_with_spin_orbit_eV": 0.48, "magnetic_order": "antiferromagnetic"}, "notes_on_the_results": {"notes": ["HSE06 with spin–orbit coupling isn't set up here for magnets. The change that the coupling makes in r²SCAN would leave a gap of 1.30 eV, but what it does to this partly filled shell there needn't hold in HSE06."]}, "run_times": {"this_property": ["HSE06 single point with band energies (20 atoms, 36 k-points, bands at 8 k-points, spin-polarised): 85 s on 16 vCPUs (Intel Xeon)."]}}